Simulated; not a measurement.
{"formula": "BiNiIrO6", "space_group": "P4_2nm", "property": "band gap and magnetic moments under pressure", "method": {"name": "r²SCAN+U (U = 2.4 eV on Ni), from cells of slightly less and more volume with the shape and atoms relaxed, at 0 K", "program": "dft", "known_error": "In our tests of r²SCAN on nine mostly stiff crystals without moments, the gap's dE/d ln V was on average 1.0 eV from the measured one and its dE/dP 7 meV per GPa, though a soft crystal's error per GPa can be many times that, and those tests say nothing of a magnet's slopes."}, "notes": ["The slopes leave out spin–orbit coupling, which can change them.", "The remaining notes are on the crystal's structure and ground state.", "The magnetic orders were compared without spin–orbit coupling, which is strong on Ir, and can change which is lowest.", "r²SCAN+U can choose the wrong magnetic order, or give one to a crystal that really has none."], "caution": "Some of these results are doubtful; see the notes after them.", "structure": {"cell": {"a": 4.68, "c": 9.576}, "sites": [["Bi", "2a", 0, 0, 0], ["Ni", "2a", 0, 0, 0.3307], ["Ir", "2a", 0, 0, 0.6668], ["O", "4c", 0.18, 0.18, 0.503], ["O", "4c", 0.1938, 0.1938, 0.8176], ["O", "4c", 0.2079, 0.2079, 0.171]], "relaxed_in": "r²SCAN+U (U = 2.4 eV on Ni)", "starting_structure": "a calculated one from the Alexandria database"}, "values": {"gap_slope_with_pressure_meV_per_GPa": null, "gap_slope_with_log_volume_eV": null, "least_direct_gap_slope_with_log_volume_eV": -6.2, "log_moment_slope_with_log_volume": 0.37, "hydrostatic_bulk_modulus_GPa": 167}, "ground_state": {"method": "r²SCAN+U", "program": "dft", "energy_above_hull_meV_per_atom": 9, "band_gap_eV": 0.42, "band_gap_with_spin_orbit_eV": 0.44, "magnetic_order": "antiferromagnetic"}, "notes_on_the_results": {"notes": ["With 2% less and more volume (steps of 0.02 in ln V), and the shape and atoms relaxed, in the same magnetic order, the pressure changes by +3.54 and −3.16 GPa, which is a bulk modulus of 167 GPa. Each 1% of volume changes a by 0.42% and c by 0.16%.", "The r²SCAN+U gap changes by +82 meV when squeezed and by −121 meV when stretched. Those make no single slope, as the bottom of the conduction bands moves to another k-point when squeezed. The squeezed side alone gives a dE/d ln V of −4.08 eV and the stretched side −6.06, and neither counts as a result.", "The least direct gap changes by +127 meV when squeezed and by −121 meV when stretched, so its dE/d ln V is −6.20 eV and its dE/dP is 37.0 meV per GPa.", "The integral of the spin density's size, which is 0.41 μB per atom, changes by −0.71% when squeezed and by +0.75% when stretched, so d ln m/d ln V is 0.37.", "The remaining notes are on the crystal's structure and ground state.", "The ground state's band edges weren't searched for again with spin–orbit coupling, so its gap with that may be too wide.", "The crystal has moments on Ir, which has no U, and in our tests on such compounds the gap in r²SCAN+U was typically a third of HSE06's."]}, "run_times": {"this_property": ["r²SCAN+U relaxation in a fixed cell, 5 runs (36 atoms, 100 k-points, spin-polarised): from 60 s (2 steps) to 2.3 min (5 steps) on 16 vCPUs (AMD EPYC), summing to 8.2 min.", "r²SCAN+U single point with band energies, 3 runs (36 atoms, 100 k-points, spin-polarised): from 46 s to 54 s (both of those: bands at 31 k-points) on 16 vCPUs (AMD EPYC), summing to 2.5 min.", "Together these used 2.8 vCPU-hours."]}}